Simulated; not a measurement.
{"series": "Crystals in P6_3/mmc with 2 Sb and 2 X in the primitive cell: Hall coefficients", "what_changes": "the element X, and at times its site or the structure's type", "about": "These values are gathered from the members' own records, and the series may have further members that aren't given here. A pair of members is compared in the methods that have both. The methods disagree on it if two put it in opposite orders, each by more than any stated margin, and it's otherwise too close to tell if one is within that margin. Signs are counted likewise. A percentage is null where the mean size is within the margin. Agreement between methods doesn't show that they're right.", "quantities": [{"quantity": "the mean weak-field Hall coefficient at 295 K, for equal mean free paths, in 1e-10 m³/C", "methods_and_checks": ["Plane-wave PAW DFT, on perfect crystals at zero pressure, some of which may really be disordered, or stable only at another pressure or temperature. The main method is r²SCAN. Every method takes the main one's 0 K lattice. The transport is semiclassical, and the scattering isn't calculated: all states are assumed to have equal paths. The mean is a third of the Hall tensor's trace, and is negative for electrons. Our Hall coefficients missed their lab check, which was fixed beforehand for equal paths. In 15 nonmagnetic compounds at room temperature, two of them silicides and none an aluminide, the main method's differed from the measured ones by a median 59%, with one sign wrong, and 5 of 14 elements' signs were wrong too. For equal times the compounds' differed by 57%, with no sign wrong. With the phonons' own scattering they differed by 39%, with no sign wrong, in the 14 that gave a value. Most of the measurements are of films or were read off figures, and three doubtful ones were left out. Other studies of three of our worst misses, which we looked for only afterwards, differ from those used by up to tenfold and lie nearer to ours, so these figures may overstate our errors up to twofold."], "members": [{"member": "NiSb (P6_3/mmc)", "note": "In HSE06 the program warned of a possible lower state, with a gap or unpaired spins, though true metals can get that warning too. None was searched for. The mean Hall coefficient's sign depends on the scattering: r²SCAN's for equal paths is the opposite of that for the phonons' own scattering in r²SCAN, PBEsol and RPBE, and so may be wrong. In r²SCAN its bands' parts of the mean Hall coefficient for equal paths nearly cancel, so unequal scattering could change even its sign.", "r²SCAN": 0.095, "PBEsol": -0.027, "LAK": 0.346, "HSE06": 0.249, "r²SCAN with spin–orbit coupling": 0.104}, {"member": "PdSb (P6_3/mmc)", "note": "In HSE06 the program warned of a possible lower state, with a gap or unpaired spins, though true metals can get that warning too. None was searched for.", "r²SCAN": -0.953, "PBEsol": -1.03, "LAK": -0.836, "HSE06": -0.954, "r²SCAN with spin–orbit coupling": -0.891}, {"member": "IrSb (P6_3/mmc)", "note": "In HSE06 the program warned of a possible lower state, with a gap or unpaired spins, though true metals can get that warning too. None was searched for. Its lattice has imaginary harmonic phonons at 295 K in PBEsol and RPBE, of up to 2i meV. Whether the real crystal keeps this structure wasn't calculated. In PBEsol the program warned that its phonons hadn't converged with their meshes. For a field along at least one axis, the Hall coefficient's sign depends on the scattering. In r²SCAN its bands' parts of the mean Hall coefficient for equal paths nearly cancel, so unequal scattering could change even its sign.", "r²SCAN": 0.088, "PBEsol": 0.056, "LAK": 0.197, "HSE06": 0.23, "r²SCAN with spin–orbit coupling": 0.168}, {"member": "PtSb (P6_3/mmc)", "note": "In HSE06 the program warned of a possible lower state, with a gap or unpaired spins, though true metals can get that warning too. None was searched for.", "r²SCAN": -1.51, "PBEsol": -1.33, "LAK": -1.56, "HSE06": -1.31, "r²SCAN with spin–orbit coupling": -1.37}], "agreement": {"margin": 0.05, "all methods": {"on_each_member's_sign": {"agree": 3, "disagree": 0, "too_close_to_tell": 1}, "on_each_pair's_order": {"agree": 5, "disagree": 1}}, "PBEsol against r²SCAN": {"on_each_member's_sign": {"agree": 3, "disagree": 0, "too_close_to_tell": 1}, "on_each_pair's_order": {"agree": 5, "disagree": 0, "too_close_to_tell": 1}, "mean_difference": -0.0128, "mean_absolute_difference_as_percent_of_the_mean_size": 15.5, "mean_absolute_difference_in_changes_between_members_as_percent_of_their_mean_size": 16.2}, "LAK against r²SCAN": {"on_each_member's_sign": {"agree": 4, "disagree": 0}, "on_each_pair's_order": {"agree": 5, "disagree": 0, "too_close_to_tell": 1}, "mean_difference": 0.107, "mean_absolute_difference_as_percent_of_the_mean_size": 19.9, "mean_absolute_difference_in_changes_between_members_as_percent_of_their_mean_size": 15.6}, "HSE06 against r²SCAN": {"on_each_member's_sign": {"agree": 4, "disagree": 0}, "on_each_pair's_order": {"agree": 5, "disagree": 0, "too_close_to_tell": 1}, "mean_difference": 0.124, "mean_absolute_difference_as_percent_of_the_mean_size": 18.8, "mean_absolute_difference_in_changes_between_members_as_percent_of_their_mean_size": 10.5}, "r²SCAN with spin–orbit coupling against r²SCAN": {"on_each_member's_sign": {"agree": 4, "disagree": 0}, "on_each_pair's_order": {"agree": 5, "disagree": 0, "too_close_to_tell": 1}, "mean_difference": 0.0727, "mean_absolute_difference_as_percent_of_the_mean_size": 11.0, "mean_absolute_difference_in_changes_between_members_as_percent_of_their_mean_size": 7.0}}}, {"quantity": "the mean weak-field Hall coefficient at 295 K, for equal relaxation times, in 1e-10 m³/C", "methods_and_checks": ["Plane-wave PAW DFT, on perfect crystals at zero pressure, some of which may really be disordered, or stable only at another pressure or temperature. The main method is r²SCAN. Every method takes the main one's 0 K lattice. The transport is semiclassical, and the scattering isn't calculated: all states are assumed to have equal times. The mean is a third of the Hall tensor's trace, and is negative for electrons. Our Hall coefficients missed their lab check, which was fixed beforehand for equal paths. In 15 nonmagnetic compounds at room temperature, two of them silicides and none an aluminide, the main method's differed from the measured ones by a median 59%, with one sign wrong, and 5 of 14 elements' signs were wrong too. For equal times the compounds' differed by 57%, with no sign wrong. With the phonons' own scattering they differed by 39%, with no sign wrong, in the 14 that gave a value. Most of the measurements are of films or were read off figures, and three doubtful ones were left out. Other studies of three of our worst misses, which we looked for only afterwards, differ from those used by up to tenfold and lie nearer to ours, so these figures may overstate our errors up to twofold."], "members": [{"member": "NiSb (P6_3/mmc)", "note": "In HSE06 the program warned of a possible lower state, with a gap or unpaired spins, though true metals can get that warning too. None was searched for. The mean Hall coefficient's sign depends on the scattering: r²SCAN's for equal paths is the opposite of that for the phonons' own scattering in r²SCAN, PBEsol and RPBE, and so may be wrong. In r²SCAN its bands' parts of the mean Hall coefficient for equal paths nearly cancel, so unequal scattering could change even its sign.", "r²SCAN": 0.308, "PBEsol": 0.136, "LAK": 0.514, "HSE06": 0.482, "r²SCAN with spin–orbit coupling": 0.232}, {"member": "PdSb (P6_3/mmc)", "note": "In HSE06 the program warned of a possible lower state, with a gap or unpaired spins, though true metals can get that warning too. None was searched for.", "r²SCAN": -0.344, "PBEsol": -0.526, "LAK": -0.1, "HSE06": -0.222, "r²SCAN with spin–orbit coupling": -0.417}, {"member": "IrSb (P6_3/mmc)", "note": "In HSE06 the program warned of a possible lower state, with a gap or unpaired spins, though true metals can get that warning too. None was searched for. Its lattice has imaginary harmonic phonons at 295 K in PBEsol and RPBE, of up to 2i meV. Whether the real crystal keeps this structure wasn't calculated. In PBEsol the program warned that its phonons hadn't converged with their meshes. For a field along at least one axis, the Hall coefficient's sign depends on the scattering. In r²SCAN its bands' parts of the mean Hall coefficient for equal paths nearly cancel, so unequal scattering could change even its sign.", "r²SCAN": 0.891, "PBEsol": 0.847, "LAK": 1.03, "HSE06": 1.01, "r²SCAN with spin–orbit coupling": 0.941}, {"member": "PtSb (P6_3/mmc)", "note": "In HSE06 the program warned of a possible lower state, with a gap or unpaired spins, though true metals can get that warning too. None was searched for.", "r²SCAN": -0.632, "PBEsol": -0.702, "LAK": -0.517, "HSE06": -0.483, "r²SCAN with spin–orbit coupling": -0.251}], "agreement": {"margin": 0.05, "all methods": {"on_each_member's_sign": {"agree": 4, "disagree": 0}, "on_each_pair's_order": {"agree": 5, "disagree": 1}}, "PBEsol against r²SCAN": {"on_each_member's_sign": {"agree": 4, "disagree": 0}, "on_each_pair's_order": {"agree": 6, "disagree": 0}, "mean_difference": -0.117, "mean_absolute_difference_as_percent_of_the_mean_size": 21.5, "mean_absolute_difference_in_changes_between_members_as_percent_of_their_mean_size": 9.9}, "LAK against r²SCAN": {"on_each_member's_sign": {"agree": 4, "disagree": 0}, "on_each_pair's_order": {"agree": 6, "disagree": 0}, "mean_difference": 0.176, "mean_absolute_difference_as_percent_of_the_mean_size": 32.4, "mean_absolute_difference_in_changes_between_members_as_percent_of_their_mean_size": 8.7}, "HSE06 against r²SCAN": {"on_each_member's_sign": {"agree": 4, "disagree": 0}, "on_each_pair's_order": {"agree": 6, "disagree": 0}, "mean_difference": 0.141, "mean_absolute_difference_as_percent_of_the_mean_size": 25.9, "mean_absolute_difference_in_changes_between_members_as_percent_of_their_mean_size": 3.7}, "r²SCAN with spin–orbit coupling against r²SCAN": {"on_each_member's_sign": {"agree": 4, "disagree": 0}, "on_each_pair's_order": {"agree": 5, "disagree": 1}, "mean_difference": 0.0705, "mean_absolute_difference_as_percent_of_the_mean_size": 26.7, "mean_absolute_difference_in_changes_between_members_as_percent_of_their_mean_size": 28.6}}}, {"quantity": "the mean weak-field Hall coefficient at 295 K, for the phonons' own scattering, in 1e-10 m³/C", "methods_and_checks": ["Plane-wave PAW DFT, on perfect crystals at zero pressure, some of which may really be disordered, or stable only at another pressure or temperature. The main method is r²SCAN. The linearised Boltzmann equation was solved at 295 K, at each functional's own 0 K lattice and without spin–orbit coupling, with harmonic phonons and their couplings from density-functional perturbation theory. It leaves out thermal expansion, anharmonicity, defects and all other scattering. The mean is a third of the Hall tensor's trace, and is negative for electrons. Our Hall coefficients missed their lab check, which was fixed beforehand for equal paths. In 15 nonmagnetic compounds at room temperature, two of them silicides and none an aluminide, the main method's differed from the measured ones by a median 59%, with one sign wrong, and 5 of 14 elements' signs were wrong too. For equal times the compounds' differed by 57%, with no sign wrong. With the phonons' own scattering they differed by 39%, with no sign wrong, in the 14 that gave a value. Most of the measurements are of films or were read off figures, and three doubtful ones were left out. Other studies of three of our worst misses, which we looked for only afterwards, differ from those used by up to tenfold and lie nearer to ours, so these figures may overstate our errors up to twofold."], "members": [{"member": "NiSb (P6_3/mmc)", "note": "In HSE06 the program warned of a possible lower state, with a gap or unpaired spins, though true metals can get that warning too. None was searched for. In PBEsol the resistivity hadn't converged with the scattering's mesh.", "r²SCAN": -0.353, "PBEsol": -0.487, "RPBE": -0.699}, {"member": "PdSb (P6_3/mmc)", "note": "In HSE06 the program warned of a possible lower state, with a gap or unpaired spins, though true metals can get that warning too. None was searched for.", "r²SCAN": -1.22, "PBEsol": -1.16, "RPBE": -1.46}, {"member": "IrSb (P6_3/mmc)", "note": "In HSE06 the program warned of a possible lower state, with a gap or unpaired spins, though true metals can get that warning too. None was searched for. Its lattice has imaginary harmonic phonons at 295 K in PBEsol and RPBE, of up to 2i meV. Whether the real crystal keeps this structure wasn't calculated. In PBEsol the program warned that its phonons hadn't converged with their meshes. There's no value in PBEsol and RPBE.", "r²SCAN": 1.23}, {"member": "PtSb (P6_3/mmc)", "note": "In HSE06 the program warned of a possible lower state, with a gap or unpaired spins, though true metals can get that warning too. None was searched for.", "r²SCAN": -1.07, "PBEsol": -0.985, "RPBE": -1.28}], "agreement": {"margin": 0.05, "all methods": {"on_each_member's_sign": {"agree": 3, "disagree": 0}, "on_each_pair's_order": {"agree": 3, "disagree": 0}}, "PBEsol against r²SCAN": {"on_each_member's_sign": {"agree": 3, "disagree": 0}, "on_each_pair's_order": {"agree": 3, "disagree": 0}, "mean_difference": 0.00367, "mean_absolute_difference_as_percent_of_the_mean_size": 10.6, "mean_absolute_difference_in_changes_between_members_as_percent_of_their_mean_size": 25.3}, "RPBE against r²SCAN": {"on_each_member's_sign": {"agree": 3, "disagree": 0}, "on_each_pair's_order": {"agree": 3, "disagree": 0}, "mean_difference": -0.265, "mean_absolute_difference_as_percent_of_the_mean_size": 30.1, "mean_absolute_difference_in_changes_between_members_as_percent_of_their_mean_size": 15.7}}}, {"quantity": "the transverse magnetoresistance at 295 K, in 10 T and for a path of 10 nm, in %", "methods_and_checks": ["Plane-wave PAW DFT, on perfect crystals at zero pressure, some of which may really be disordered, or stable only at another pressure or temperature. The main method is r²SCAN. Every method takes the main one's 0 K lattice. The transport is semiclassical, and the scattering isn't calculated: all states are assumed to have equal paths. It's a mean over three axes at right angles, and has no lab check."], "members": [{"member": "NiSb (P6_3/mmc)", "note": "In HSE06 the program warned of a possible lower state, with a gap or unpaired spins, though true metals can get that warning too. None was searched for.", "r²SCAN": 0.72, "PBEsol": 0.73, "LAK": 0.75, "HSE06": 0.76, "r²SCAN with spin–orbit coupling": 1.2}, {"member": "PdSb (P6_3/mmc)", "note": "In HSE06 the program warned of a possible lower state, with a gap or unpaired spins, though true metals can get that warning too. None was searched for.", "r²SCAN": 1.1, "PBEsol": 1.0, "LAK": 1.1, "HSE06": 1.2, "r²SCAN with spin–orbit coupling": 1.3}, {"member": "IrSb (P6_3/mmc)", "note": "In HSE06 the program warned of a possible lower state, with a gap or unpaired spins, though true metals can get that warning too. None was searched for. Its lattice has imaginary harmonic phonons at 295 K in PBEsol and RPBE, of up to 2i meV. Whether the real crystal keeps this structure wasn't calculated. In PBEsol the program warned that its phonons hadn't converged with their meshes.", "r²SCAN": 0.6, "PBEsol": 0.63, "LAK": 0.61, "HSE06": 0.6, "r²SCAN with spin–orbit coupling": 0.78}, {"member": "PtSb (P6_3/mmc)", "note": "In HSE06 the program warned of a possible lower state, with a gap or unpaired spins, though true metals can get that warning too. None was searched for.", "r²SCAN": 1.7, "PBEsol": 1.6, "LAK": 1.8, "HSE06": 1.7, "r²SCAN with spin–orbit coupling": 1.6}], "agreement": {"margin": 0.01, "all methods": {"on_each_member's_sign": {"agree": 4, "disagree": 0}, "on_each_pair's_order": {"agree": 6, "disagree": 0}}, "PBEsol against r²SCAN": {"on_each_member's_sign": {"agree": 4, "disagree": 0}, "on_each_pair's_order": {"agree": 6, "disagree": 0}, "mean_difference": -0.04, "mean_absolute_difference_as_percent_of_the_mean_size": 5.8, "mean_absolute_difference_in_changes_between_members_as_percent_of_their_mean_size": 13.6}, "LAK against r²SCAN": {"on_each_member's_sign": {"agree": 4, "disagree": 0}, "on_each_pair's_order": {"agree": 6, "disagree": 0}, "mean_difference": 0.035, "mean_absolute_difference_as_percent_of_the_mean_size": 3.4, "mean_absolute_difference_in_changes_between_members_as_percent_of_their_mean_size": 8.7}, "HSE06 against r²SCAN": {"on_each_member's_sign": {"agree": 4, "disagree": 0}, "on_each_pair's_order": {"agree": 6, "disagree": 0}, "mean_difference": 0.035, "mean_absolute_difference_as_percent_of_the_mean_size": 3.4, "mean_absolute_difference_in_changes_between_members_as_percent_of_their_mean_size": 9.2}, "r²SCAN with spin–orbit coupling against r²SCAN": {"on_each_member's_sign": {"agree": 4, "disagree": 0}, "on_each_pair's_order": {"agree": 6, "disagree": 0}, "mean_difference": 0.19, "mean_absolute_difference_as_percent_of_the_mean_size": 23.3, "mean_absolute_difference_in_changes_between_members_as_percent_of_their_mean_size": 47.8}}}]}